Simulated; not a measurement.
{"formula": "SrNiAgGe2", "space_group": "I-4m2", "property": "orbital make-up of the electronic states", "method": {"name": "r²SCAN, with Löwdin's projections of the states", "program": "our DFT code", "known_error": "In our tests on 61 crystals, our DFT code and VASP agreed within 0.05 eV on a centre and 1 point on a share nine times in ten, but another choice of orbitals often changes a share by 10 to 60% of itself, and typically moves a centre by 0.1 eV, or by 0.3 for an early metal's d and 0.7 for a metal's p."}, "notes": ["Our DFT code projects the states on free atoms' orbitals, made orthogonal by Löwdin's method, and our own script averages over energy, so counts and shares are approximate.", "A shell's centre is the mean energy of the middle 80% of its filled states, over all its element's atoms, and its marks are the means around their 10% and 90% points. Its count includes its share of the bonds, so a formally empty shell has one too.", "Energies are from the Fermi level, and states are counted down to −12 eV, or −17 for Ge 4s and Ge 4p. A shell may have gaps between its marks, so its centre is a mean and needn't be a level. Weight in a distant band can pull a mark far out, and the centre too.", "Densities of states are of both spins, and are converged to about 5%, except beside narrow peaks and in dips. Those at the Fermi level are averaged over about 0.1 eV, so beside a steep edge they take in its tail.", "The rest of the states lies in shells that aren't named, such as most elements' outer s, or in no orbital, as between the atoms. Most metals' empty p shells aren't projected on, so their neighbours' counts and shares take in part of that weight.", "The empty d shell of Sr is projected on for the shares, and not for the counts.", "The d shell of Sr is wide enough to take in part of the neighbours' states, so its weight at the Fermi level can be too high."], "structure": {"cell": {"a": 4.347, "c": 10.315}, "sites": [["Sr", "2a", 0, 0, 0], ["Ni", "2c", 0, 0.5, 0.25], ["Ag", "2d", 0, 0.5, 0.75], ["Ge", "4e", 0, 0, 0.3745]], "relaxed_in": "r²SCAN", "starting_structure": "a calculated one from the Open Quantum Materials Database"}, "values": {"filled_shells": {"Ni 3d": {"electrons_per_atom": 8.9, "centre_eV": -1.49, "lower_mark_eV": -2.5, "upper_mark_eV": -0.5}, "Ag 4d": {"electrons_per_atom": 9.7, "centre_eV": -5.59, "lower_mark_eV": -6.3, "upper_mark_eV": -4.1}, "Ge 4s": {"electrons_per_atom": 1.6, "centre_eV": -8.73, "lower_mark_eV": -10.3, "upper_mark_eV": -3.2}, "Ge 4p": {"electrons_per_atom": 3.4, "centre_eV": -2.84, "lower_mark_eV": -6.2, "upper_mark_eV": -0.5}}, "states_at_the_fermi_level_per_eV_per_atom": 0.56, "mean_states_per_eV_per_atom_in_ranges_from_the_fermi_level": {"−1.5 to 0 eV": 0.97, "−0.3 to 0 eV": 0.64, "0 to 0.3 eV": 0.46, "0 to 1.5 eV": 0.32}, "shares_at_the_fermi_level_percent": {"Ni 3d": 36, "Ge 4p": 35, "Sr 4d": 16, "Ag 4d": 4, "Ge 4s": 3, "the rest": 6}, "states_at_the_fermi_level_per_eV_per_atom_of_its_element": {"Sr 4d": 0.46, "Ni 3d": 1.0, "Ag 4d": 0.11, "Ge 4s": 0.045, "Ge 4p": 0.49}}, "ground_state": {"method": "r²SCAN", "program": "our DFT code", "energy_above_hull_meV_per_atom": 107, "magnetic_order": "none"}, "notes_on_the_results": {"notes": ["Within 1.5 eV of the Fermi level the density of states, per eV and atom and averaged over about 0.1 eV, is highest (1.92) at −1.40 eV. It stays above half of that from −1.53 to −1.27 eV, which reaches beyond those 1.5 eV. Within 1.5 eV of the Fermi level it is lowest (0.19) at the upper end of that range."]}, "run_times": {"this_property": ["Our DFT code, r²SCAN single point with density of states, 2 runs (5 atoms, 9×9×9 k-mesh, 16×16×16 k-mesh for the density of states): 94 s to 1.8 min each on 4 vCPUs (Intel Xeon).", "Of these, the runs added for the analysis of the shells (methods run: r²SCAN) used 6.3 vCPU-minutes.", "Of these, the runs added for the analysis of the Fermi level (methods run: r²SCAN) used 7.3 vCPU-minutes.", "A calculation may also rest on runs that weren't added for it."]}}